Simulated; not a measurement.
{"formula": "NaNp2F8", "space_group": "P-1", "property": "Bader charges", "method": {"name": "r²SCAN+U (U = 1 eV on Np), with Bader's analysis of the density", "program": "our DFT code", "known_error": "In our tests on over 100 crystals, our DFT code's and VASP's mean charges of an element differed by 0.01 e in the median, and by about 0.3 e at most, in perchlorates, where our DFT code's match a calculation with all the electrons."}, "notes": ["A Bader charge is not an oxidation state: in a salt it's usually smaller, and in an alloy it also counts how the atoms share the space.", "Our own script averages the atoms' charges, and gives any maximum of the density on a bond between two like atoms of a non-metal or metalloid to those atoms.", "Electrons between the atoms, as in an electride, count as an atom's unless the density has a maximum there.", "The values leave out spin–orbit coupling.", "The remaining notes are on the crystal's structure and ground state.", "The ground state's moments on neptunium are the spins alone, without the orbital moments that spin–orbit coupling brings. The real moments on neptunium, and their order, may be quite different, or they may vanish.", "An order of f orbitals can distort a crystal far more here than it really does.", "r²SCAN+U can choose the wrong magnetic order, or give one to a crystal that really has none."], "caution": "The crystal's structure or ground state is in some doubt; see the notes after the results.", "structure": {"cell": {"a": 4.124, "b": 6.486, "c": 6.637, "alpha": 67.78, "beta": 72.36, "gamma": 77.01}, "sites": [["Na", "1a", 0, 0, 0], ["Np", "2i", 0.4076, 0.3223, 0.3217], ["F", "2i", 0.0037, 0.2007, 0.2258], ["F", "2i", 0.1938, 0.5084, 0.6028], ["F", "2i", 0.3872, 0.6753, 0.0624], ["F", "2i", 0.4469, 0.0657, 0.6665]], "relaxed_in": "r²SCAN+U (U = 1 eV on Np)", "starting_structure": "a calculated one from the Alexandria database"}, "values": {"mean_charges_e": {"Na": 0.92, "Np": 2.65, "F": -0.78}, "mean_basin_volumes_Å3": {"Na": 9.0, "Np": 16.3, "F": 14.2}}, "ground_state": {"method": "r²SCAN+U", "program": "our DFT code", "energy_above_hull_meV_per_atom": 40, "magnetic_order": "ferromagnetic", "kind_of_order_is_decided_in_this_method": false}, "notes_on_the_results": {"notes": ["The remaining notes are on the crystal's structure and ground state.", "The crystal's relaxation began in space group C2/m with 11 atoms in the primitive cell, and didn't keep that symmetry.", "The magnetic order is undecided, since the lowest states are too close to rank with confidence.", "The ground state's Fermi level lies about 0.1 eV above a gap of about 0.8 eV, with 1 electron between them for every 11 atoms, and about 0.1 eV below a gap of about 1.6 eV, with 1 hole between them for every 11 atoms.", "The crystal comes out as a metal with its U, which suits insulators: a U favours moments, and an order of charges or orbitals that would open a gap can be missed."]}, "run_times": {"this_property": ["Our DFT code, r²SCAN+U single point with Bader charges (11 atoms, 576 k-points, spin-polarised): 64 s on 16 vCPUs (AMD EPYC)."]}}